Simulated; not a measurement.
{"formula": "Sr2Mg4Au3Zn", "space_group": "P-4m2", "property": "orbital make-up of the electronic states", "method": {"name": "r²SCAN, with Löwdin's projections of the states", "program": "our DFT code", "known_error": "In our tests on 61 crystals, our DFT code and VASP agreed within 0.05 eV on a centre and 1 point on a share nine times in ten, but another choice of orbitals often changes a share by 10 to 60% of itself, and typically moves a centre by 0.1 eV, or by 0.3 for an early metal's d and 0.7 for a metal's p."}, "notes": ["Our DFT code projects the states on free atoms' orbitals, made orthogonal by Löwdin's method, and our own script averages over energy, so counts and shares are approximate.", "A shell's centre is the mean energy of the middle 80% of its filled states, over all its element's atoms, and its marks are the means around their 10% and 90% points. Its count includes its share of the bonds, so a formally empty shell has one too.", "In our tests against measurement (in arXiv:1505.05245 and arXiv:2007.11150), r²SCAN put the d states of Zn and Cd 1.6 to 3.2 eV too high.", "Energies are from the Fermi level, and states are counted down to −12 eV, or −17 for Zn 3d. A shell may have gaps between its marks, so its centre is a mean and needn't be a level. Weight in a distant band can pull a mark far out, and the centre too.", "Densities of states are of both spins, and are converged to about 5%, except beside narrow peaks and in dips. Those at the Fermi level are averaged over about 0.1 eV, so beside a steep edge they take in its tail.", "The empty d shell of Sr is projected on for the shares, and not for the counts.", "The d shell of Sr is wide enough to take in part of the neighbours' states, so its weight at the Fermi level can be too high.", "These states are calculated without spin–orbit coupling, which would split Au 5d."], "caution": "Some of these results are doubtful; see the notes after them.", "values": {"filled_shells": {"Au 5d": {"electrons_per_atom": 9.9, "centre_eV": -4.91, "lower_mark_eV": -5.3, "upper_mark_eV": -4.6}, "Zn 3d": {"electrons_per_atom": 10.0, "centre_eV": -7.53, "lower_mark_eV": -7.6, "upper_mark_eV": -7.5}}, "states_at_the_fermi_level_per_eV_per_atom": 0.49, "mean_states_per_eV_per_atom_in_ranges_from_the_fermi_level": {"−1.5 to 0 eV": 0.36, "−0.3 to 0 eV": 0.43, "0 to 0.3 eV": 0.52, "0 to 1.5 eV": 0.5}, "shares_at_the_fermi_level_percent": {"Sr 4d": 32, "Au 5d": 3, "the rest": 65}, "states_at_the_fermi_level_per_eV_per_atom_of_its_element": {"Sr 4d": 0.79, "Au 5d": 0.043, "Zn 3d": 0.004}}, "structure": {"cell": {"a": 4.697, "c": 10.844}, "sites": [["Sr", "2g", 0, 0.5, 0.2623], ["Mg", "1a", 0, 0, 0], ["Mg", "1b", 0.5, 0.5, 0], ["Mg", "2g", 0, 0.5, 0.6206], ["Au", "1c", 0.5, 0.5, 0.5], ["Au", "2g", 0, 0.5, 0.8671], ["Zn", "1d", 0, 0, 0.5]], "relaxed_in": "r²SCAN", "starting_structure": "a calculated one from the Alexandria database"}, "ground_state": {"method": "r²SCAN", "program": "our DFT code", "energy_above_hull_meV_per_atom": 67, "magnetic_order": "none"}, "notes_on_the_results": {"notes": ["Within 1.5 eV of the Fermi level the density of states, per eV and atom and averaged over about 0.1 eV, is highest (0.62) at +0.45 eV. Within 1.5 eV of the Fermi level it is lowest (0.23) at −1.40 eV.", "The rest of the states lies in shells that aren't named, such as most elements' outer s, or in no orbital, as between the atoms. At the Fermi level it is so large that the named shells are a poor description. Most metals' empty p shells aren't projected on, so their neighbours' counts and shares take in part of that weight."]}, "run_times": {"this_property": ["Our DFT code, r²SCAN single point with density of states, 2 runs (10 atoms, 256 k-points, 1,176-point k-mesh for the density of states): 34 to 39 s each on 16 vCPUs (AMD EPYC).", "Of these, the runs added for the analysis of the shells (methods run: r²SCAN) used 10 vCPU-minutes.", "Of these, the runs added for the analysis of the Fermi level (methods run: r²SCAN) used 9.1 vCPU-minutes.", "A calculation may also rest on runs that weren't added for it."]}}